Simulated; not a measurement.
{"formula": "Ba2AgTaO6", "space_group": "Fm-3m", "property": "relaxed structure and formation energy", "method": {"name": "r²SCAN", "program": "dft", "known_error": "On oxides and halides in our tests, it missed measured formation enthalpies by 0.07 eV per atom and volumes by 1% on average. Its competing phases and elements may have used one too. Put on one zero, their energies agreed within 0.13 meV per atom in nine of ten, but about one magnetic run in fifty ended in another state."}, "notes": ["A learned potential took the relaxation's first steps, and DFT finished it. No distortion of lower symmetry was looked for, except any that an order of spins or orbitals brings, so the crystal may be unstable against one.", "The values with spin–orbit coupling rest on a further run, with no atom moved and the spins started along c. All the others leave it out.", "The hull is built from a list of measured and predicted phases of these elements, in the same method. Most of those were relaxed by a learned potential and then loosely by DFT, which in a few left the potential's cell as it was.", "In our tests the cohesive energies of 22 transition metals missed by 0.4 eV per atom on average, and a compound carries its elements' errors in proportion.", "The formation energy is relative to fcc Ag, bcc Ba, bcc Ta and O₂ molecules.", "Our list of phases has no other structure of this formula, so none was compared.", "Its gap is called direct or indirect in the zone of the magnetic cell, which is twice as large as the crystal's primitive cell and folds its bands.", "r²SCAN can choose the wrong magnetic order, or give one to a crystal that really has none."], "caution": "Some of these results are doubtful; see the notes after them.", "values": {"formation_energy_eV_per_atom": -2.453, "energy_above_hull_meV_per_atom": 59, "cohesive_energy_eV_per_atom": 5.65, "band_gap_eV": 0.63, "gap_is_direct": false, "least_direct_gap_eV": 0.73, "density_g_per_cm3": 7.7, "volume_Å3_per_atom": 14.23, "magnetic_order": "antiferromagnetic", "kind_of_order_is_decided_in_this_method": true, "net_moment_μB_per_formula_unit": 0.0, "formation_energy_with_spin_orbit_eV_per_atom": -2.454, "band_gap_with_spin_orbit_eV": 0.6, "dimensions_of_bonding": 3, "is_polar": false, "nearest_neighbours_Å": {"Ta–O": 1.98, "Ag–O": 2.17, "Ba–O": 2.93}, "neighbours": {"Ag": "6 O at 2.17 Å [AgO₆ octahedron]", "Ba": "12 O at 2.93 Å [BaO₁₂ cuboctahedron]", "Ta": "6 O at 1.98 Å [TaO₆ octahedron]", "O": "1 Ta at 1.98 Å, 1 Ag at 2.17 Å (Ta–O–Ag 180°) and 4 Ba at 2.93 Å"}, "shortest_distances_of_other_pairs_Å": {"Ag–Ba": 3.59, "Ba–Ta": 3.59}, "lowest_mixture_of_other_formulas": [{"formula": "Ba5Ta4O15", "space_group": "P-3m1", "share_of_atoms": 0.514, "formation_energy_eV_per_atom": -3.315, "structure_is_from": "the Materials Project"}, {"formula": "BaAg2O4", "space_group": "I4_1/a", "share_of_atoms": 0.3, "formation_energy_eV_per_atom": -1.074, "structure_is_by_analogy": true}, {"formula": "Ba5Ta2O9(O2)", "space_group": "C2/c", "share_of_atoms": 0.129, "formation_energy_eV_per_atom": -3.048, "structure_is_by_analogy": true}, {"formula": "BaAgO2", "space_group": "P4/mmm", "share_of_atoms": 0.057, "formation_energy_eV_per_atom": -1.62, "structure_is_from": "the Materials Project"}], "energy_above_that_mixture_meV_per_atom": 59}, "structure": {"cell": {"a": 8.287}, "sites": [["Ag", "4a", 0, 0, 0], ["Ba", "8c", 0.25, 0.25, 0.25], ["Ta", "4b", 0.5, 0.5, 0.5], ["O", "24e", 0.2615, 0, 0]], "relaxed_in": "r²SCAN", "before_relaxation": {"source": "a calculated one from the Alexandria database", "space_group": "Fm-3m", "cell": {"a": 8.407}, "sites": [["Ag", "4a", 0, 0, 0], ["Ba", "8c", 0.25, 0.25, 0.25], ["Ta", "4b", 0.5, 0.5, 0.5], ["O", "24e", 0.2629, 0, 0]]}}, "notes_on_the_results": {"notes": ["Through its 6 O, Ag shares faces with 8 Ba, and corners with 6 Ta. Through its 12 O, Ba shares faces with 4 Ag, 6 Ba and 4 Ta, and corners with 12 Ba. Through its 6 O, Ta shares faces with 8 Ba, and corners with 6 Ag.", "Without a U, the gap in r²SCAN of a compound with moments on an open d shell can be several times too narrow."]}, "run_times": {"relaxation_and_ground_state": ["The learned potential PET-MAD, first guess at the structure, which DFT may not use (10 atoms): 13 s on 4 vCPUs (AMD EPYC).", "r²SCAN single point, 9 runs: from 7 s (10 atoms, 4×4×4 k-mesh, spin-polarised) to 40 s (20 atoms, 108 k-points, spin-polarised, light settings) on 4 vCPUs (AMD EPYC), summing to 2.5 min.", "r²SCAN single point, 2 runs (20 atoms, spin-polarised): 13 s (108 k-points, light settings) and 16 s (196 k-points) on 16 vCPUs (AMD EPYC).", "r²SCAN relaxation, 6 runs (spin-polarised): from 7 s (10 atoms, 7×7×7 k-mesh, 4 steps) to 15 s (10 atoms, 7×7×7 k-mesh, 5 steps) on 16 vCPUs (AMD EPYC), summing to 69 s.", "r²SCAN single point with band energies, 4 runs (20 atoms, 196 k-points, spin-polarised): from 21 s (bands at 19 k-points) to 26 s (bands at 45 k-points) on 16 vCPUs (AMD EPYC), summing to 91 s.", "r²SCAN single point with band energies (20 atoms, 49 k-points, bands at 9 k-points, spin-polarised): 21 s on 4 vCPUs (AMD EPYC).", "r²SCAN+SOC single point with band energies (20 atoms, 49 k-points, bands at 9 k-points): 91 s on 16 vCPUs (AMD EPYC).", "Together these used 87 vCPU-minutes."]}}